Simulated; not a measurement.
{"formula": "Zr5Nb", "space_group": "Cmmm", "property": "plasma frequency and Fermi velocity", "method": {"name": "r²SCAN", "program": "The DFT code and BoltzTraP2 26.3.1", "known_error": "In our tests on 28 metals, its plasma frequencies missed the measured ones by 13% in the median and were mostly too high, most of all in the magnets Fe and FeSn, at 1.7 and 2.6 times the measured."}, "notes": ["BoltzTraP2 interpolated the bands from 13598 irreducible k-points. The sums over the Fermi surface are at 300 K, without spin–orbit coupling. The plasma frequency is Drude's, unscreened. All electrons are taken to have one mean free path λ, which isn't calculated. Correlations that make electrons heavier are left out."], "values": {"plasma_frequency_eV": 4.6, "rms_fermi_velocity_1e5_m_per_s": 3.45, "resistivity_times_mean_free_path_1e-16_ohm_m2": 8.54, "lowest_plasma_frequency_eV": 4.02, "highest_plasma_frequency_eV": 5.31, "resistivity_times_mean_free_path_along_best_axis_1e-16_ohm_m2": 6.48, "resistivity_times_mean_free_path_along_worst_axis_1e-16_ohm_m2": 11.6}, "structure": {"cell": {"a": 5.033, "b": 15.35, "c": 3.469}, "sites": [["Zr", "2a", 0, 0, 0], ["Zr", "4i", 0, 0.3545, 0], ["Zr", "4j", 0, 0.1776, 0.5], ["Nb", "2c", 0.5, 0, 0.5]], "relaxed_in": "r²SCAN", "starting_structure": "a calculated one from the Alexandria database"}, "ground_state": {"method": "r²SCAN", "program": "dft", "energy_above_hull_meV_per_atom": 103, "magnetic_order": "none"}, "notes_on_the_results": {"notes": ["The plasma frequency is 5.31 eV along c, 4.37 along a and 4.02 along b, with a root mean square of 4.60. On their own k-mesh, these sums have 1.52 states per eV and atom at the Fermi level.", "The resistivity times λ is 6.48 × 10⁻¹⁶ Ω m² along c, 9.00 along a and 11.6 along b, with a harmonic mean of 8.54."]}, "run_times": {"this_property": ["r²SCAN single point with band energies (6 atoms, 336 k-points, bands at 110 k-points): 13 s on 4 vCPUs (AMD EPYC).", "r²SCAN single point with band energies, 18 runs (6 atoms, 336 k-points): from 8 s (bands at 258 k-points) to 21 s (bands at 1,942 k-points) on 16 vCPUs (AMD EPYC), summing to 4.5 min.", "BoltzTraP2, band interpolation and Boltzmann transport, 4 runs (6 atoms): from 3 s (10 bands, 110 irreducible k-points) to 17 s (11 bands, 1,694 irreducible k-points) on 4 vCPUs (AMD EPYC), summing to 32 s.", "BoltzTraP2, band interpolation and Boltzmann transport, 2 runs (6 atoms, 11 bands): 79 s (4,856 irreducible k-points) and 11 min (13,598 irreducible k-points) on 32 vCPUs.", "Together these used 7.9 vCPU-hours."]}}